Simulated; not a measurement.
{"reaction": "[V(CF3)4]2 → 2 V(CF3)4", "what": "Splitting the dimer of tetrakis(trifluoromethyl)vanadium, in the gas", "ligands": {"CF3": "trifluoromethyl"}, "about": "Each species is calculated as one uncharged molecule in vacuum, in its lowest form found, whatever its form in a real solid, liquid or vapour. Molecules are chosen to fill series, and some have never been made.", "series": ["Splitting the dimer of M(CF3)4, in the gas", "Splitting the dimer of VZ4, in the gas"], "method": {"program": "The DFT code, in Gaussian basis sets, with all electrons and scalar relativity (X2C).", "structures": "Shapes, conformers and spins were searched with the learned potential OrbMol-v2. The lowest few of each spin were then relaxed in PBE0-D3(BJ), which also gave the harmonic vibrations. That used x2c-TZVPPall on C and H, and the energies' basis on other atoms.", "energies": "Single points on those structures, each with a search for lower electronic states, in x2c-TZVPPall (quadruple zeta from K on) with added diffuse functions, and with no counterpoise correction. Open shells are unrestricted, and so is a singlet where that lowers it. Each species has the spin that is lowest in ωB97M-V, which is the main method. ωB97M(2) is a double hybrid. Its second-order term can fail badly for a partly filled d shell, above all in the first row.", "thermal_terms": "An ideal gas at 1 bar, of rigid rotors with PBE0-D3(BJ)'s unscaled harmonic vibrations. The entropy of modes under about 100 cm⁻¹ is damped by Grimme's formula. Only one conformer counts, so entropies and free energies of floppy molecules are rough. All the methods share these terms, and the spin–orbit shift.", "charges_and_bond_orders": "Intrinsic charges and spin populations come from the DFT code's own form of intrinsic atomic orbitals, and bond orders are Wiberg–Mayer indices in similar orbitals.", "spin_orbit_coupling": "Only degenerate radicals' first-order lowering is counted, from their PBE0 orbitals, or for a free atom from the DFT code's built-in PBE atom."}, "check_against_measurements": "This reaction counts as unchecked, as the check had too few cases like it. On 20 measured enthalpies of splitting dimers (halides of Li, Na, K, Al, Ga, In, Sn and Fe, and Al2Me6), ωB97M-V is off by a mean of 5 kJ/mol (3.1%), and passes the marks that were set beforehand.", "check_of_the_search": "Of 139 random reactions that were searched again, with 2.5 times the effort and other random starts, 0 of 263 species and 2 of 32 saddles came out over 4 kJ/mol lower. The largest fall in a barrier was 41 kJ/mol (13%). The reaction enthalpies moved by a mean of 0.1 kJ/mol (0.04%). That leaves out 1 whose repeat hadn't ended.", "doubts": ["Some of these results are doubtful; see the notes after them."], "products_less_reactants": {"enthalpy_at_298_K_kJ_per_mol": {"ωB97M-V": 25.0, "PBE0-D3(BJ)": -12.8, "r²SCAN-D4": 12.5, "ωB97M(2)": 38.9}, "agreement": "The 4 values disagree on its sign. They span 52 kJ/mol, or 207% of ωB97M-V's.", "its_parts_kJ_per_mol": {"ωB97M-V electronic energy": 29.2, "spin–orbit shift": 0.0, "PBE0-D3(BJ) zero-point energy": -5.7, "heating to 298 K": 1.4}, "PBE0-D3(BJ)_entropy_at_298_K_J_per_mol_K": 218, "ωB97M-V_Gibbs_energy_at_1_bar_kJ_per_mol": {"298 K": -40, "500 K": -83, "700 K": -123}, "D3(BJ)_dispersion's_part_of_PBE0's_value_kJ_per_mol": 31.5}, "ceilings_on_the_rate": {"method": "A rough ceiling, as no path was searched: the equilibrium constant, times the rate at which the two products would rejoin if every collision of hard spheres 5 Å across did so, and at most kT/h. A barrier to rejoining, a change of spin or the need to line up makes the real rate lower, perhaps by powers of ten. It's the forward rate alone, in the high-pressure limit, so a small molecule at a reactor's pressure can be far slower, and a surface far faster. The rates aren't checked against measurements, and an error of 10 kJ/mol changes one 8-fold at 300 °C. The methods share their entropies, whose error can be tenfold too, and isn't in the spread.", "200 °C": "In every method it's at the cap that kT/h sets, 10^13.0 per s, so the energies don't limit it.", "300 °C": "In every method it's at the cap that kT/h sets, 10^13.1 per s, so the energies don't limit it.", "400 °C": "In every method it's at the cap that kT/h sets, 10^13.1 per s, so the energies don't limit it."}, "species": [{"species": "[V(CF3)4]2", "name": "tetrakis(trifluoromethyl)vanadium dimer", "formula": "C8F24V2", "spin": "triplet", "⟨S²⟩_in_ωB97M-V": 2.064, "spins_tried": ["singlet", "triplet"], "electronic_energies_of_other_low_spins_over_this_one_kJ_per_mol": {"broken-symmetry singlet (a mixture of spins, with ⟨S²⟩ = 1.06 in ωB97M-V)": {"ωB97M-V": 0.1, "PBE0-D3(BJ)": 0.0, "r²SCAN-D4": 0.1, "ωB97M(2)": 0.1}}, "starts_relaxed": {"by the learned potential": 54, "by DFT, until clearly higher": 6}, "in_PBE0-D3(BJ)": {"bonds_to_the_centre": [{"ligand": "CF3", "count": 2, "distances_Å": {"V–C": 2.147}, "bond_order": 0.67, "relaxed_force_constant_N_per_m": 151, "ligand's_intrinsic_charge_e": -0.28}, {"ligand": "CF3", "count": 2, "distances_Å": {"V–C": 2.042}, "bond_order": 0.67, "relaxed_force_constant_N_per_m": 222, "ligand's_intrinsic_charge_e": -0.22}, {"ligand": "CF3", "count": 2, "binds": "bridging", "distances_Å": {"V–C": [2.197, 2.82]}, "sum_of_those_bonds'_orders": 0.54, "ligand's_intrinsic_charge_e": -0.42}, {"ligand": "CF3", "count": 2, "distances_Å": {"V–C": 2.011}, "bond_order": 0.69, "relaxed_force_constant_N_per_m": 247, "ligand's_intrinsic_charge_e": -0.22}], "angles_degrees": {"C–V–C": [74, 78, 80, 84, 93, 95, 106, 114, 156]}, "distance_between_the_centres_Å": 4.026, "bond_order_between_the_centres": 0.0, "centre's_charge_e": {"intrinsic": 1.14, "Bader": 1.78}, "centre's_intrinsic_spin_population": 1.24, "dipole_moment_D": 3.38, "highest_filled_level_eV": -8.94, "orbital_gap_eV": 5.14, "zero_point_energy_kJ_per_mol": 290.7, "entropy_at_298_K_J_per_mol_K": 899, "strongest_harmonic_infrared_bands_[cm⁻¹,km/mol]": [[1001, 691], [1083, 610], [1225, 780], [1277, 1175], [1302, 866]], "atoms_Å": "V 0.000 0.000 0.000; F 0.258 -1.982 2.225; C -0.533 -0.968 1.841; F -0.639 -0.180 2.922; F -1.759 -1.487 1.624; F -0.624 -2.742 -0.869; C 0.348 -1.960 -0.454; F 0.765 -1.178 -1.592; F 1.369 -2.699 -0.109; F -2.110 -0.367 -0.787; C -2.204 0.784 -1.574; F -2.524 0.382 -2.771; F -0.768 1.044 -1.693; F 1.647 1.168 -0.257; C 1.791 0.210 0.888; F 2.025 0.939 1.945; F 2.855 -0.501 0.623; V -3.086 2.524 -0.562; F -5.981 1.771 -0.587; C -4.771 1.193 -0.551; F -4.801 0.260 -1.516; F -4.687 0.529 0.620; F -4.440 3.215 1.958; C -4.376 3.507 0.678; F -3.220 4.355 0.504; F -5.420 4.222 0.353; F -2.298 1.519 1.330; C -0.937 1.682 1.059; F -0.427 2.280 2.097; F -1.071 2.773 0.091; F -2.516 3.654 -2.156; C -3.962 3.262 -2.214; F -4.119 2.612 -3.334; F -4.630 4.383 -2.279"}}, {"species": "V(CF3)4", "name": "tetrakis(trifluoromethyl)vanadium", "formula": "C4F12V", "spin": "doublet", "⟨S²⟩_in_ωB97M-V": 0.77, "starts_relaxed": {"by the learned potential": 16, "by DFT, until clearly higher": 3}, "in_PBE0-D3(BJ)": {"bonds_to_the_centre": [{"ligand": "CF3", "count": 4, "distances_Å": {"V–C": 2.019}, "bond_order": 0.66, "relaxed_force_constant_N_per_m": 239, "ligand's_intrinsic_charge_e": -0.28}], "angles_degrees": {"C–V–C": [94, 118]}, "centre's_charge_e": {"intrinsic": 1.11, "Bader": 1.77}, "centre's_intrinsic_spin_population": 1.19, "dipole_moment_D": 0.01, "highest_filled_level_eV": -8.79, "orbital_gap_eV": 6.15, "zero_point_energy_kJ_per_mol": 142.5, "entropy_at_298_K_J_per_mol_K": 558, "strongest_harmonic_infrared_bands_[cm⁻¹,km/mol]": [[799, 370], [831, 193], [1232, 949], [1249, 587], [1267, 920]], "atoms_Å": "V 0.000 0.000 0.000; F -2.531 1.538 -0.207; C -1.906 0.422 -0.514; F -2.578 -0.195 -1.462; F -1.979 -0.426 0.661; F -0.213 -2.871 0.725; C 0.522 -1.945 0.149; F 1.746 -2.403 0.002; F -0.014 -1.767 -1.188; F 0.959 2.378 -1.496; C 0.798 1.073 -1.513; F 1.916 0.511 -0.777; F 0.915 0.645 -2.752; F 0.077 1.681 1.306; C 0.586 0.449 1.880; F 1.829 0.688 2.237; F -0.130 0.217 2.959"}}], "notes_on_the_results": {"doubts": ["In ωB97M-V the broken-symmetry singlet (a mixture of spins, with ⟨S²⟩ = 1.06 in ωB97M-V) of [V(CF3)4]2 is only 0 kJ/mol higher, which is too little to be sure of its spin."], "remarks": ["The dimer is bridged by 2 CF3."]}, "run_times": ["search over shapes, conformers and spins, with the learned potential OrbMol-v2, 2 runs (17 to 34 atoms): 55 to 468 s each on 4 vCPUs (AMD EPYC).", "PBE0-D3(BJ) relaxations and vibrations, in the DFT code (34 atoms): 929 s on one H200.", "single points in four functionals, with PBE0's charges and bond orders, in the DFT code, 2 runs (34 atoms): 945 to 1,602 s each on 32 vCPUs (AMD EPYC).", "PBE0-D3(BJ) relaxations and vibrations, in the DFT code (17 atoms): 3,281 s on 8 vCPUs (AMD EPYC).", "single points in four functionals, with PBE0's charges and bond orders, in the DFT code (17 atoms): 795 s on 8 vCPUs (AMD EPYC)."]}